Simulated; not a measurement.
{"material": "amorphous Ta₉₄Ga₆ oxide", "family": "optical oxide films and glasses", "design": {"base": "Ta", "second": "Ga", "second_percent": 6, "third": null, "third_percent": 0, "fourth": null, "fourth_percent": 0}, "nominal_atomic_percent": {"Ga": 1.74, "O": 70.93, "Ta": 27.33}, "method": "One cell of this glass, which learned potentials quenched from the melt and DFT then relaxed. One cell's values scatter about the glass's. Springs kept the hot anions from pairing. So fast a quench leaves more disorder than a real glass has, and the composition may really crystallise or unmix. VASP then calculated the cells in r²SCAN+rVV10 at one k-point, without spin. A cell counts as relaxed if no force is over 0.15 eV/Å. A learned potential proposes how the ions follow a strain or a field, and directions in which it slides are pinned. That can leave one cell's modulus a fifth too high. The moduli are Voigt's averages, an upper bound. Neighbours are counted within 1.32 times the cation's usual distance to its three nearest anions, and their means are over the cations. The mean bond length averages each kind of bond's median. The formation energy is from the elements' crystals and molecules, whose runs had their own cutoff and k-meshes, with no correction. The electrons' responses are plain r²SCAN's. The spectrum is of independent electrons on a finer mesh, with the empty bands raised by HSE06's shift. Tauc's line is fitted where α is 30,000 to 200,000 per cm, and no gap is given where it ends well below the cells' lowest transitions. The index is at 633 nm, from ε∞ in a finite field, with that spectrum's dispersion.", "check_against_measurements": {"summary": "Against measurements on dense films and bulk glasses of oxides and oxynitrides, this method's mean error, and its root-mean-square error in a change, were: density 1% low and 5% (45 cases); Young's modulus 18% low and 21% (29 cases); index 1% high and 3% (34 cases); dielectric constant κ 3% low and 37% (76 cases); Tauc gap 13% low and 23% (31 cases, and 1 with no value). Over amorphous materials of all sorts, they were 1% high and 2% for 50 bond lengths, and 1% high and 13% for 53 coordination numbers. No formation energy or thermal conductivity was compared.", "properties": {"density": {"bar": "met", "least_change_taken_as_resolved": "12%"}, "Young's modulus": {"bar": "missed, with an error in a change of 21% (23% among films), against a bar of 11% and 64% for predicting no change", "least_change_taken_as_resolved": "26%"}, "refractive index": {"bar": "missed, with an error in a change of 4.1% among films, against a bar of 3.5% and 19% for predicting no change", "least_change_taken_as_resolved": "7%"}, "dielectric constant κ": {"bar": "missed, with an error in a change of 37% (45% among films), against a bar of 15% and 90% for predicting no change", "least_change_taken_as_resolved": "57%"}, "Tauc gap": {"bar": "missed, with an error in a change of 23%, against a bar of 9% and 39% for predicting no change", "least_change_taken_as_resolved": "26%"}, "mean bond length": {"bar": "missed, with an error in a change of 2.7% among films, against a bar of 2% and 22% for predicting no change", "least_change_taken_as_resolved": "4%"}, "mean coordination number": {"bar": "missed, with an error in a change of 13% (15% among films), against a bar of 10% and 69% for predicting no change", "least_change_taken_as_resolved": "17%"}}}, "atoms_in_the_cell": {"Ga": 2, "O": 73, "Ta": 28}, "density_g_per_cm3": 7.531, "youngs_modulus_gpa": 116.224, "mean_coordination": 5.533, "mean_bond_length_angstrom": 1.942, "formation_energy_ev_per_atom": -2.993, "static_dielectric_constant": 21.599, "refractive_index": 2.138, "tauc_gap_ev": 4.472, "bulk_modulus_gpa": 80.309, "shear_modulus_gpa": 46.165, "electronic_dielectric_constant": 4.375, "hse06_gap_between_levels_at_gamma_ev": 4.461, "failures": [], "structure_from_the_learned_potential": {"cubic_cell_side_angstrom": 11.22, "positions_angstrom": {"Ga": [[6.174, 5.809, 1.797], [8.707, 4.583, 3.442]], "O": [[9.781, 10.83, 8.311], [0.035, 4.046, 5.817], [6.956, 4.54, 2.921], [2.557, 1.765, 0.549], [6.815, 2.684, 8.047], [10.297, 3.893, 0.059], [6.341, 9.879, 4.138], [7.408, 10.49, 8.868], [10.678, 9.738, 10.714], [8.804, 10.332, 0.937], [6.327, 2.34, 4.975], [10.5, 7.568, 1.4], [8.39, 0.224, 3.293], [5.723, 0.39, 7.249], [7.896, 7.16, 8.085], [8.437, 8.728, 10.3], [2.045, 2.392, 5.15], [4.651, 0.034, 9.917], [0.79, 7.163, 10.334], [3.08, 8.511, 9.797], [4.422, 7.34, 5.534], [6.508, 5.799, 6.127], [10.291, 7.279, 6.426], [4.636, 9.228, 7.402], [10.881, 11.117, 2.314], [9.393, 6.135, 10.138], [7.595, 0.861, 10.867], [7.261, 3.524, 10.579], [0.575, 5.953, 3.996], [0.581, 8.621, 3.328], [3.852, 6.51, 7.984], [8.962, 1.989, 1.525], [4.439, 2.791, 10.024], [8.082, 0.013, 5.994], [9.217, 8.786, 3.227], [2.249, 11.137, 2.768], [8.907, 6.185, 4.437], [5.824, 7.38, 2.689], [5.963, 5.715, 9.501], [6.315, 1.939, 2.18], [3.957, 2.135, 3.134], [8.98, 4.851, 6.947], [5.831, 8.398, 9.618], [2.752, 1.652, 8.175], [4.698, 4.651, 1.915], [1.437, 5.002, 0.429], [9.791, 5.407, 2.239], [4.828, 4.177, 7.607], [8.955, 2.126, 6.676], [7.776, 8.285, 5.604], [3.845, 6.177, 11.176], [0.522, 2.364, 2.721], [2.628, 5.228, 5.859], [4.725, 4.406, 4.701], [1.283, 9.313, 0.899], [0.46, 8.852, 8.386], [7.111, 6.545, 0.488], [9.345, 3.015, 8.985], [0.18, 4.661, 8.745], [0.734, 10.829, 6.654], [6.271, 10.302, 1.5], [10.028, 1.034, 10.472], [1.962, 10.949, 9.943], [10.635, 0.909, 4.837], [0.152, 1.877, 7.286], [9.22, 2.997, 4.014], [3.75, 9.297, 3.914], [1.884, 8.35, 5.98], [9.971, 9.803, 5.704], [3.171, 10.998, 5.958], [2.322, 4.151, 2.899], [2.576, 7.079, 2.356], [3.873, 9.156, 1.439]], "Ta": [[3.141, 1.162, 9.985], [5.343, 9.129, 2.642], [0.12, 8.756, 6.582], [9.004, 2.623, 10.804], [5.632, 10.242, 8.665], [7.448, 0.596, 1.569], [1.255, 8.995, 10.111], [10.437, 9.515, 1.494], [2.236, 9.113, 2.524], [8.206, 9.759, 4.588], [1.488, 4.408, 4.72], [5.841, 3.764, 9.285], [4.596, 5.501, 6.306], [7.008, 1.589, 6.531], [8.973, 10.682, 10.09], [2.864, 5.469, 1.527], [2.274, 1.723, 2.406], [10.059, 0.457, 6.645], [11.13, 5.428, 10.429], [10.281, 3.62, 7.467], [3.627, 8.987, 5.832], [8.23, 6.533, 6.363], [10.066, 1.525, 3.183], [10.351, 6.914, 3.192], [1.968, 1.102, 6.523], [7.752, 7.083, 10.02], [5.467, 3.246, 3.42], [4.385, 7.103, 9.62]]}}, "structure_relaxed_by_dft": {"cubic_cell_side_angstrom": 11.201, "positions_angstrom": {"Ga": [[6.158, 5.787, 1.78], [8.696, 4.574, 3.439]], "O": [[9.784, 10.783, 8.285], [0.029, 4.015, 5.786], [6.943, 4.528, 2.92], [2.543, 1.774, 0.568], [6.814, 2.662, 8.08], [10.303, 3.884, 0.069], [6.308, 9.867, 4.138], [7.399, 10.497, 8.853], [10.671, 9.729, 10.699], [8.791, 10.327, 0.924], [6.318, 2.342, 4.972], [10.479, 7.554, 1.376], [8.365, 0.22, 3.289], [5.696, 0.389, 7.235], [7.866, 7.146, 8.068], [8.442, 8.722, 10.261], [2.04, 2.375, 5.111], [4.64, 0.045, 9.923], [0.799, 7.153, 10.336], [3.09, 8.516, 9.78], [4.417, 7.313, 5.507], [6.493, 5.777, 6.111], [10.249, 7.287, 6.413], [4.645, 9.197, 7.4], [10.866, 11.104, 2.312], [9.389, 6.118, 10.099], [7.581, 0.876, 10.834], [7.242, 3.53, 10.596], [0.577, 5.938, 3.978], [0.553, 8.608, 3.315], [3.853, 6.502, 7.972], [8.956, 1.981, 1.524], [4.413, 2.801, 10.03], [8.064, 0.013, 5.991], [9.188, 8.768, 3.214], [2.232, 11.132, 2.779], [8.885, 6.195, 4.414], [5.805, 7.352, 2.693], [5.97, 5.719, 9.491], [6.312, 1.934, 2.177], [3.963, 2.108, 3.138], [8.984, 4.854, 6.919], [5.847, 8.398, 9.622], [2.759, 1.654, 8.157], [4.685, 4.614, 1.907], [1.468, 4.974, 0.405], [9.783, 5.388, 2.219], [4.827, 4.167, 7.608], [8.942, 2.12, 6.692], [7.747, 8.284, 5.603], [3.873, 6.193, 11.185], [0.489, 2.401, 2.725], [2.605, 5.206, 5.874], [4.699, 4.392, 4.695], [1.279, 9.298, 0.904], [0.483, 8.823, 8.367], [7.119, 6.544, 0.495], [9.326, 3.044, 8.984], [0.203, 4.64, 8.723], [0.731, 10.789, 6.634], [6.249, 10.278, 1.475], [10.02, 1.04, 10.44], [1.95, 10.933, 9.924], [10.642, 0.919, 4.836], [0.167, 1.868, 7.276], [9.171, 2.978, 4.031], [3.744, 9.28, 3.902], [1.891, 8.338, 5.946], [9.955, 9.789, 5.658], [3.166, 10.967, 5.958], [2.324, 4.109, 2.89], [2.556, 7.071, 2.352], [3.851, 9.147, 1.433]], "Ta": [[3.128, 1.177, 9.979], [5.334, 9.106, 2.634], [0.134, 8.75, 6.56], [8.986, 2.627, 10.792], [5.619, 10.226, 8.67], [7.431, 0.584, 1.553], [1.261, 8.989, 10.095], [10.426, 9.496, 1.492], [2.232, 9.123, 2.531], [8.184, 9.755, 4.58], [1.486, 4.389, 4.701], [5.823, 3.764, 9.284], [4.573, 5.491, 6.289], [6.985, 1.591, 6.539], [8.965, 10.668, 10.066], [2.872, 5.46, 1.522], [2.257, 1.756, 2.426], [10.036, 0.447, 6.624], [11.124, 5.412, 10.415], [10.268, 3.608, 7.45], [3.639, 8.979, 5.82], [8.21, 6.528, 6.343], [10.041, 1.525, 3.184], [10.333, 6.906, 3.179], [1.957, 1.1, 6.51], [7.747, 7.069, 10.0], [5.462, 3.233, 3.416], [4.392, 7.106, 9.606]]}}, "run_times": ["melt and quench on the learned potential PET-MAD-S 1.6 (with VASP's single points, to correct its pressure), 6 runs (97 to 103 atoms): 5,854 to 8,762 s each on 4 vCPUs (Intel Xeon).", "r²SCAN+rVV10 relaxation in VASP, 6 runs (97 to 103 atoms): 805 to 3,330 s each on 16 vCPUs (AMD EPYC, Intel Xeon).", "r²SCAN response to a field in VASP, 4 runs (97 to 103 atoms): 1,233 to 3,570 s each on 16 vCPUs (AMD EPYC, Intel Xeon).", "r²SCAN+rVV10 force constants in VASP, 4 runs (97 to 103 atoms): 964 to 1,588 s each on 16 vCPUs (AMD EPYC, Intel Xeon).", "r²SCAN+rVV10 elastic constants in VASP, 6 runs (97 to 103 atoms): 1,588 to 2,527 s each on 16 vCPUs (AMD EPYC, Intel Xeon).", "HSE06 levels in VASP, 4 runs (97 to 103 atoms): 245 to 421 s each on 16 vCPUs (AMD EPYC).", "r²SCAN optical spectrum in VASP, 4 runs (97 to 103 atoms): 574 to 1,198 s each on 16 vCPUs (AMD EPYC, Intel Xeon).", "r²SCAN response to a field in VASP (again, by damped steps, as the Born charges had missed their sum rule) (103 atoms): 4,244 s on 16 vCPUs (AMD EPYC)."]}